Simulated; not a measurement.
{"formula": "SrMnSbF", "space_group": "P4/nmm", "property": "magnetocrystalline anisotropy and orbital moments", "method": {"name": "r²SCAN with spin–orbit coupling, in the projected form, by second variation", "program": "dft", "known_error": "On insulators with first-row d³ or high-spin d⁵ ions in our tests, it missed the measured anisotropy by up to 0.35 meV per magnetic atom. On eight of those in the DFT code, second variation missed by up to 0.13 meV, which was half of that crystal's measured value, and gave the wrong sign for one with a tiny anisotropy. r²SCAN has no unique form for spins that can tilt. On 60 random magnets with small cells, in the DFT code but with older PAW data and coarser k-meshes, the spin–orbit part in its multicollinear form, which we trust less, differed from the projected form's by a median of 21%, and had the other sign for 6. In the projected form, second variation came within 10% of self-consistent runs for 56 of the 58 of those that had both."}, "notes": ["In the calculated order, spins are opposed in all of the Mn–Mn pairs at 3.06 Å and in none at 4.32 Å. The real crystal's pattern can be another.", "The anisotropy is for 0 K, and includes the dipolar energy. We haven't tested the orbital moments against measurements.", "The remaining notes are on the crystal's structure and ground state.", "r²SCAN can choose the wrong magnetic order, or give one to a crystal that really has none."], "caution": "Some of these results are doubtful; see the notes after them.", "values": {"anisotropy_constant_MJ_per_m3": 0.63, "anisotropy_energy_meV_per_magnetic_atom": 0.35, "easy_axis": "c", "direction_is_clear_of_the_known_error": false, "orbital_moments_μB": {"spins along c": {"Mn": 0.033}, "spins along a": {"Mn": 0.027}}}, "structure": {"origin_choice": 2, "cell": {"a": 4.321, "c": 9.477}, "sites": [["Sr", "2c", 0.25, 0.25, 0.3638], ["Mn", "2a", 0.75, 0.25, 0], ["Sb", "2c", 0.25, 0.25, 0.8222], ["F", "2b", 0.75, 0.25, 0.5]], "relaxed_in": "r²SCAN", "starting_structure": "a calculated one from the Materials Project"}, "ground_state": {"method": "r²SCAN", "program": "dft", "energy_above_hull_meV_per_atom": 0, "magnetic_order": "antiferromagnetic"}, "notes_on_the_results": {"notes": ["Spin–orbit coupling is added to the collinear state by second variation. In r²SCAN the spin moments within atomic spheres are Mn ±4.12 μB. Without spin–orbit coupling, and on a rough k-mesh, the gap is about 0.9 eV.", "The easy axis comes out as c. Spins at right angles to it, along a, cost 0.350 meV per magnetic atom more, so K = 0.63 MJ/m³, to within about 0.02 from the k-points and their smearing. In our tests on insulators semilocal functionals have missed by as much as this K, so which direction is easiest is in some doubt.", "In meV per magnetic atom, the energy along a less that along c is made of +0.284 from spin–orbit coupling in second variation and +0.066 from the dipolar fields between the atoms (without a sample's shape). Half the change in each element's spin–orbit energy is Sr +0.001, Mn +0.084, Sb +0.186, F +0.000. That splits what two elements cause together equally between them, and would add up to the first part if second order were exact.", "Orbital moments are means over a site's atoms, projected on orthogonalised (Löwdin) atomic orbitals, in second variation, and positive where parallel to the atom's spin.", "The dipolar part is summed over the spin density of the run without spin–orbit coupling. It leaves out each atom's field on itself, taking an atom to be all the points that lie nearest to it.", "In its projected form, r²SCAN sees the spin density only along the direction that is being tested, so a tilt of the spins away from that direction has no exchange field.", "The finest k-mesh has 1,176 points, with a smearing of 0.05 eV. The directions are compared by their free energies at that smearing. The PAW data and the cutoff, of 627 eV, are the defaults of the DFT code.", "The remaining notes are on the crystal's structure and ground state.", "Without a U, the gap in r²SCAN of a compound with moments on an open d shell can be several times too narrow."]}, "run_times": {"this_property": ["r²SCAN single point (8 atoms, 147 k-points, spin-polarised): 50 s on 4 vCPUs (Intel Xeon).", "NumPy and SciPy, dipolar sum over the spin density: 12 s on 4 vCPUs (Intel Xeon).", "r²SCAN single point with force-theorem magnetic anisotropy, continued from the converged state (8 atoms, 147 k-points, 1,176-point k-mesh for the non-self-consistent bands, spin-polarised): 6.0 min on 4 vCPUs (Intel Xeon).", "Together these used 28 vCPU-minutes."]}}